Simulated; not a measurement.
{"property": "XPS core-level shifts at a defect", "host": "wurtzite GaN", "formula": "GaN", "space_group": "P6_3mc", "defect": "Mg on a site of Ga next to an interstitial Li", "symbol": "Mg_Ga–Li_i(0)", "charge": 0, "series": ["Core-level shifts of Li in wurtzite GaN", "Core-level shifts of Mg in wurtzite GaN", "Core-level shifts of the host's atoms around a guest on a site of Ga next to an interstitial Li in wurtzite GaN"], "method": "Every value is calculated by DFT, and not measured, in the plane-wave PAW program VASP 6.6.1. The cell has 156 sites, on a lattice from r²SCAN in our DFT code, with one mean-value k-point, a cutoff of 410 eV, a finer grid for the density than usual and the PAW files Ga_d_GW, Li_GW, Mg_GW and N. The start is the lowest state of this charge in an earlier search of many sites, shapes and spins, in r²SCAN and HSE06. Its relaxation is in the meta-GGA r²SCAN, as a closed shell. That state's bonds, charges and core levels are used to choose at most three atoms, within 5.5 Å of the defect. On that structure, r²SCAN, the screened hybrid HSE06 and the GGA PBEsol give each one's binding energy as the difference of two total energies (ΔSCF), without and with a whole core hole. Its electron leaves the cell, the valence electrons relax, and the atoms and the other core electrons are held. The hole has no spin, and there is no spin–orbit coupling. Such an energy holds a constant of the PAW file, so only its shift is given, from a reference in the same supercell. Our own code aligns each cell with the perfect one by its far atoms' core levels, and takes out the potential of a charged defect's images, as Kumagai and Oba's point charges (Phys. Rev. B 89, 195205) in the crystal's calculated static permittivity. Bader charges are from critic2, with the smooth valence density summed in the whole density's basins, so they can differ from all-electron ones. The warm-ups start from neutral atoms' density, which in a charged cell draws a harmless warning from VASP's mixer (BRMIX).", "definitions": "A positive shift is to a higher binding energy. It's that between two peaks of one sample, with one Fermi level, in the limit of few defects. A defect that moves the Fermi level also moves all the peaks together, which isn't counted. A charged defect's own potential is counted, with no screening by free carriers or by a nearby defect of the other sign. The initial-state part is from the Kohn–Sham core level in the ground state, and the screening part is the rest, which is negative where the electrons screen the hole better than at the reference. The final state is the one that an SCF with a closed shell reached, and there are no satellites, widths or intensities. Few atoms lie beside a dilute defect, so a shift doesn't show that its peak could be seen. A small v is a vacancy.", "lab_check": "This method missed its lab check, whose mark was a mean miss of 25%. On 36 shifts of a host's atom with one or two known bonds changed, r²SCAN's mean miss was 0.63 eV, or 56% of the measured shifts' mean size (59% in HSE06 and 52% in PBEsol). Of the 34 that were measured at 0.3 eV or more, it gave 33 the right sign and 1 almost no shift, but it gave the smaller shift of Si–H in silicon the wrong sign. All are lines of O, C, Si, Ge or As, so no metal's line was checked, and none was measured at a lone defect in a bulk crystal. They are of the same bond at a surface, at an interface or in a film, where its strain, screening and charge differ. Our shift was too large in 13 of the 14 where our defect was charged (mostly O–H), and too small in 15 of the 22 where it was neutral. On 6 shifts between two forms of a guest, mostly in heavily doped or implanted samples, r²SCAN's mean miss was 2.55 eV (89%), with every sign right. Most of that miss is from two shifts in SiO₂ between forms of opposite charge, which it made about 2.5 times too large.", "known_error": "In our tests in r²SCAN, a cell about twice as large moved 35 shifts at 16 charged defects by a mean 0.02 eV (1.5% of their mean size) and at most 0.08, and 12 shifts at 6 neutral ones by a mean 0.04 eV (6%) and at most 0.15, at a deep defect in silicon. A cutoff of 600 eV with harder PAW files for the light elements moved 20 shifts by a mean 0.01 eV (0.7%). Like atoms' core levels in the perfect cells differ by up to 0.04 eV, and mostly by under 0.01, so a shift of under 0.1 eV means little. Searching 61 defects again, with three times the random moves, found a lower state at 7 of their 183 stable charges (4%).", "notes": ["In our test on one pair of gas molecules, the frozen core of this PAW file for Mg made the Mg 2p shift 13% larger than all-electron ΔSCF's in PySCF."], "lines": [{"line": "Li 1s", "atom": "Li1", "which": "the defect's own Li", "neighbours_in_r²SCAN": "3 N at 1.94 to 2.00 Å, 1 Mg at 2.30 Å and 5 Ga at 2.32 to 2.46 Å", "Bader_charge_in_r²SCAN_e": 0.81, "against": "the line of Li_Ga(-2) in the same crystal", "shift_eV": {"r²SCAN": 3.51, "HSE06": 3.54, "PBEsol": 3.3}, "agreement_between_methods": "The three methods agree on the sign. They span 0.24 eV, or 7% of their mean size.", "parts_in_r²SCAN_eV": {"initial_state": 3.95, "screening": -0.44}, "alignment_and_images_included_in_r²SCAN_eV": 0.73, "reference_sites_in_r²SCAN": [{"neighbours": "4 N at 2.03 to 2.04 Å", "Bader_charge_e": 0.83}]}, {"line": "Mg 2p", "atom": "Mg2", "which": "the defect's own Mg", "neighbours_in_r²SCAN": "4 N at 1.96 to 2.11 Å and 1 Li at 2.30 Å", "Bader_charge_in_r²SCAN_e": 1.61, "against": "the line of Mg_Ga(-1) in the same crystal", "shift_eV": {"r²SCAN": 0.65, "HSE06": 0.67, "PBEsol": 0.63}, "agreement_between_methods": "The three methods agree on the sign. They span 0.04 eV, or 6% of their mean size.", "parts_in_r²SCAN_eV": {"initial_state": 0.71, "screening": -0.06}, "alignment_and_images_included_in_r²SCAN_eV": 0.34, "reference_sites_in_r²SCAN": [{"neighbours": "4 N at 2.03 to 2.04 Å", "Bader_charge_e": 1.62}]}, {"line": "N 1s", "atom": "N3", "which": "the N whose bonds the defect changes most, or one of several such, which is on or near a site of its own, 1.9 Å from the nearest part of the defect", "neighbours_in_r²SCAN": "1 Li at 1.94 Å, 3 Ga at 1.94 to 1.95 Å and 1 Mg at 2.11 Å", "Bader_charge_in_r²SCAN_e": -1.76, "against": "the line of N in the perfect crystal", "shift_eV": {"r²SCAN": -0.33, "HSE06": -0.33, "PBEsol": -0.34}, "agreement_between_methods": "The three methods agree on the sign. They span 0.01 eV, or 3% of their mean size.", "parts_in_r²SCAN_eV": {"initial_state": -0.41, "screening": 0.08}, "alignment_and_images_included_in_r²SCAN_eV": -0.02, "reference_sites_in_r²SCAN": [{"neighbours": "4 Ga at 1.95 Å", "Bader_charge_e": -1.61}]}], "structure_in_r²SCAN": {"shape": "One Li lies between the sites, with 3 N at 1.94 to 2.00 Å, 1 Mg at 2.30 Å and 5 Ga at 2.32 to 2.46 Å. One Mg lies on a 4-fold site of Ga, with 4 N at 1.96 to 2.11 Å and 1 Li at 2.30 Å. Those two atoms are 2.30 Å apart.", "largest_force_eV_per_Å": 0.03, "triplet_above_the_closed_shell_at_this_structure_and_k_point_eV": 3.15, "nearest_and_most_shifted_atoms": {"columns": "atom, x, y and z (Å from the defect's middle), Bader charge (e), and initial-state shift (eV; Ga 2p, Li 1s, Mg 2p and N 1s) from its own site in the perfect crystal, or for one of the defect's own atoms from its reference", "rows": ["Li1 0.832 -0.482 0.627 +0.81 +3.95", "Mg2 -0.832 0.482 -0.626 +1.61 +0.71", "N3 -0.676 0.391 1.481 -1.76 -0.41", "N4 -2.454 1.415 -1.204 -1.74 -0.87", "N5 2.446 0.392 1.425 -1.66 +0.22", "N6 0.881 -2.317 1.425 -1.66 +0.22", "N7 0.952 1.334 -1.139 -1.73 -0.56", "N8 -0.680 -1.489 -1.139 -1.73 -0.56", "Ga9 0.878 -2.458 -0.587 +1.57 +0.17", "Ga10 2.568 0.466 -0.587 +1.57 +0.17", "Ga11 -0.772 -1.446 2.142 +1.58 +0.12", "Ga12 0.867 1.389 2.146 +1.58 +0.13", "Ga13 2.521 -1.459 2.130 +1.59 +0.24", "N14 2.468 -1.427 -1.133 -1.62 +0.15", "Ga15 -2.336 1.349 -3.111 +1.61 -0.18", "N16 -0.714 0.416 -3.710 -1.62 -0.01", "Ga17 -2.334 3.184 -0.516 +1.61 -0.19"]}, "references": {"Li_Ga(-2)": "One Li lies on a 4-fold site of Ga, with 4 N at 2.03 to 2.04 Å.", "Mg_Ga(-1)": "One Mg lies on a 4-fold site of Ga, with 4 N at 2.03 to 2.04 Å."}, "primitive_cell_Å": ["3.1839 0.0000 0.0000", "-1.5920 2.7574 0.0000", "0.0000 0.0000 5.1846"], "supercell_matrix": [[3, -1, 1], [-2, -3, 2], [1, -2, -2]], "nearest_image_Å": 12.6}, "run_times": ["r²SCAN relaxation in VASP, with core levels and a triplet's single point, 3 runs (156 to 157 atoms): 1,013 to 1,164 s each on 16 vCPUs (AMD EPYC, Intel Xeon).", "r²SCAN relaxation of the perfect cell in VASP, with core levels (156 atoms): 701 s on 16 vCPUs (AMD EPYC).", "r²SCAN single point in VASP, and its Bader charges in critic2, 4 runs (156 to 157 atoms): 430 to 664 s each on 16 vCPUs (AMD EPYC, Intel Xeon).", "r²SCAN single points without a core hole and with each, in VASP, from a semilocal warm-up, 4 runs (156 to 157 atoms): 970 to 2,157 s each on 16 vCPUs (AMD EPYC, Intel Xeon).", "HSE06 single point without a core hole, in VASP, from a semilocal warm-up, 4 runs (156 to 157 atoms): 2,001 to 3,015 s each on 16 vCPUs (AMD EPYC, Intel Xeon).", "HSE06 single point with a core hole, in VASP, from a semilocal warm-up, 6 runs (156 to 157 atoms): 1,786 to 2,846 s each on 16 vCPUs (AMD EPYC, Intel Xeon).", "PBEsol single points without a core hole and with each, in VASP, from a semilocal warm-up, 4 runs (156 to 157 atoms): 486 to 1,185 s each on 16 vCPUs (AMD EPYC).", "PBEsol single point without a core hole, in VASP, from a semilocal warm-up (156 atoms): 181 s on 16 vCPUs (Intel Xeon)."]}